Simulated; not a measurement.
{"formula": "Cu6NbVSe8", "space_group": "P-42m", "property": "Bader charges", "method": {"name": "r²SCAN, with Bader's analysis of the density", "program": "our DFT code", "known_error": "In our tests on over 100 crystals, our DFT code's and VASP's mean charges of an element differed by 0.01 e in the median, and by about 0.3 e at most, in perchlorates, where our DFT code's match a calculation with all the electrons."}, "notes": ["Sites are numbered by element in the order of the structure's list, and are given only where an element's atoms differ by 0.05 e or more.", "A Bader charge is not an oxidation state: in a salt it's usually smaller, and in an alloy it also counts how the atoms share the space.", "Our own script averages the atoms' charges, and gives any maximum of the density on a bond between two like atoms of a non-metal or metalloid to those atoms.", "The remaining notes are on the crystal's structure and ground state.", "r²SCAN puts Cu's and Ag's filled d levels too high, so such a compound's gap is typically 0.6 to 1.1 eV too narrow, and can close."], "structure": {"cell": {"a": 5.624, "c": 11.238}, "sites": [["Cu", "2e", 0.5, 0, 0], ["Cu", "2f", 0.5, 0, 0.5], ["Cu", "2g", 0, 0, 0.2523], ["Nb", "1a", 0, 0, 0], ["V", "1c", 0, 0, 0.5], ["Se", "4n", 0.2414, 0.2414, 0.38], ["Se", "4n", 0.2509, 0.2509, 0.8738]], "relaxed_in": "r²SCAN", "starting_structure": "a calculated one from the Materials Project"}, "values": {"mean_charges_e": {"Cu": 0.37, "Nb": 1.54, "V": 1.36, "Se": -0.64}, "charges_of_unlike_sites_e": {"Cu1": 0.35, "Cu2": 0.4, "Cu3": 0.37}, "mean_basin_volumes_Å3": {"Cu": 14.8, "Nb": 14.0, "V": 10.2, "Se": 30.3}}, "ground_state": {"method": "r²SCAN", "program": "our DFT code", "energy_above_hull_meV_per_atom": 0, "magnetic_order": "none"}, "run_times": {"this_property": ["Our DFT code, r²SCAN single point with Bader charges (16 atoms, 128 k-points): 81 s on 4 vCPUs (AMD EPYC)."]}}